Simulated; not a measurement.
{"formula": "Y6Bi2As3Te", "space_group": "C2/m", "property": "Bader charges", "method": {"name": "r²SCAN+rVV10, with Bader's analysis of the density", "program": "our DFT code", "known_error": "In our tests on over 100 crystals, our DFT code's and VASP's mean charges of an element differed by 0.01 e in the median, and by about 0.3 e at most, in perchlorates, where our DFT code's match a calculation with all the electrons."}, "notes": ["A Bader charge is not an oxidation state: in a salt it's usually smaller, and in an alloy it also counts how the atoms share the space.", "Our own script averages the atoms' charges, and gives any maximum of the density on a bond between two like atoms of a non-metal or metalloid to those atoms.", "Electrons between the atoms, as in an electride, count as an atom's unless the density has a maximum there.", "The values leave out spin–orbit coupling."], "values": {"mean_charges_e": {"Y": 1.76, "Bi": -1.67, "As": -1.92, "Te": -1.43}, "mean_basin_volumes_Å3": {"Y": 16.4, "Bi": 42.0, "As": 34.9, "Te": 40.2}}, "structure": {"cell": {"a": 18.622, "b": 4.232, "c": 8.561, "beta": 104.1}, "sites": [["Y", "4i", 0.1619, 0, 0.0956], ["Y", "4i", 0.1728, 0, 0.5716], ["Y", "4i", 0.495, 0, 0.7663], ["Bi", "4i", 0.334, 0, 0.1681], ["As", "2a", 0, 0, 0], ["As", "4i", 0.3344, 0, 0.666], ["Te", "2c", 0, 0, 0.5]], "relaxed_in": "r²SCAN+rVV10", "starting_structure": "a calculated one from the Alexandria database"}, "ground_state": {"method": "r²SCAN+rVV10", "program": "our DFT code", "energy_above_hull_meV_per_atom": 20, "magnetic_order": "none"}, "run_times": {"this_property": ["Our DFT code, r²SCAN+rVV10 single point with Bader charges (12 atoms, 288 k-points): 15 s on 16 vCPUs (AMD EPYC)."]}}